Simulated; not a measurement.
{"formula": "HfTe5", "space_group": "Cmcm", "property": "shifts of the vibrations at Γ with pressure", "method": {"name": "harmonic modes at Γ, from force constants by displacements in r²SCAN+rVV10, in cells with 2% less and more volume, with the shape and atoms relaxed", "program": "The DFT code, with our own scripts for the modes and their slopes", "known_error": "In our only test on a metal, Sb, the slope was nearly twice the measured one, while in 14 insulators without moments, half of 62 measured slopes, all under 10 cm⁻¹ per GPa, were met within 0.4."}, "notes": ["A Grüneisen parameter is −d ln ν/d ln V, and a slope is that times the frequency over the bulk modulus, both at zero pressure and 0 K.", "Under 50 cm⁻¹ neither a Grüneisen parameter nor a slope counts as a value, since a small error in the forces can change them much.", "In our tests, two codes' Grüneisen parameters differed by up to 0.15 for lines above 170 cm⁻¹, and mostly by up to 0.4 for those from 90 to 150, and none under 90 was compared. For a line near 90 cm⁻¹ that pressure softens fast, they were −5.9 and −4.4.", "In our tests on 20 non-magnetic metals in r²SCAN, 1.5 times the k-points along each axis changed the highest line's Grüneisen parameter by 3% or less in 18, and by 10 and 14% in the other two.", "The k-points can move a metal's low modes far: in our tests a denser mesh raised one by half in one metal, and made a large imaginary one real in another.", "The values leave out spin–orbit coupling."], "caution": "Some of these results are doubtful; see the notes after them.", "values": {"highest_mode_slope_cm-1_per_GPa": -0.8, "highest_mode_gruneisen_parameter": -0.08, "least_gruneisen_parameter_of_modes_from_50_cm-1": -0.08, "modes": [{"frequency_cm-1": 22, "symmetry": "B1u", "allowed_in": "infrared", "gruneisen_parameter": null, "slope_cm-1_per_GPa": null, "kinetic_energy_and_motion": "Te 99%"}, {"frequency_cm-1": 35, "symmetry": "B1g", "allowed_in": "Raman", "gruneisen_parameter": null, "slope_cm-1_per_GPa": null, "kinetic_energy_and_motion": "Te 69%, Hf 31%"}, {"frequency_cm-1": 37, "symmetry": "Ag", "allowed_in": "Raman", "gruneisen_parameter": null, "slope_cm-1_per_GPa": null, "kinetic_energy_and_motion": "Te 71%, Hf 29%"}, {"frequency_cm-1": 42, "symmetry": "Au", "allowed_in": "neither Raman nor infrared", "gruneisen_parameter": null, "slope_cm-1_per_GPa": null, "kinetic_energy_and_motion": "Te 100%"}, {"frequency_cm-1": 45, "symmetry": "B3u", "allowed_in": "infrared", "gruneisen_parameter": null, "slope_cm-1_per_GPa": null, "kinetic_energy_and_motion": "Te 92%"}, {"frequency_cm-1": 46, "symmetry": "B3g", "allowed_in": "Raman", "gruneisen_parameter": null, "slope_cm-1_per_GPa": null, "kinetic_energy_and_motion": "Te 91%"}, {"frequency_cm-1": 58, "symmetry": "B1u", "allowed_in": "infrared", "gruneisen_parameter": 1.1, "slope_cm-1_per_GPa": 3.0, "kinetic_energy_and_motion": "Te 95%; stretches Te–Te"}, {"frequency_cm-1": 66, "symmetry": "B2g", "allowed_in": "Raman", "gruneisen_parameter": 1.0, "slope_cm-1_per_GPa": 3.0, "kinetic_energy_and_motion": "Te 100%; stretches Te–Te"}, {"frequency_cm-1": 71, "symmetry": "B2u", "allowed_in": "infrared", "gruneisen_parameter": 1.0, "slope_cm-1_per_GPa": 3.4, "kinetic_energy_and_motion": "Te 89%"}, {"frequency_cm-1": 73, "symmetry": "Au", "allowed_in": "neither Raman nor infrared", "gruneisen_parameter": 1.1, "slope_cm-1_per_GPa": 3.7, "kinetic_energy_and_motion": "Te 100%"}, {"frequency_cm-1": 74, "symmetry": "B3g", "allowed_in": "Raman", "gruneisen_parameter": 1.0, "slope_cm-1_per_GPa": 3.4, "kinetic_energy_and_motion": "Te 74%, Hf 26%"}, {"frequency_cm-1": 80, "symmetry": "B1u", "allowed_in": "infrared", "gruneisen_parameter": 1.4, "slope_cm-1_per_GPa": 5.2, "kinetic_energy_and_motion": "Te 94%"}, {"frequency_cm-1": 81, "symmetry": "B2g", "allowed_in": "Raman", "gruneisen_parameter": 0.6, "slope_cm-1_per_GPa": 2.1, "kinetic_energy_and_motion": "Te 100%; stretches Te–Te"}, {"frequency_cm-1": 85, "symmetry": "B3u", "allowed_in": "infrared", "gruneisen_parameter": 1.1, "slope_cm-1_per_GPa": 4.3, "kinetic_energy_and_motion": "Te 99%; stretches Te–Te and Hf–Te"}, {"frequency_cm-1": 95, "symmetry": "B3g", "allowed_in": "Raman", "gruneisen_parameter": 0.5, "slope_cm-1_per_GPa": 2.3, "kinetic_energy_and_motion": "Te 96%; stretches Te–Te"}, {"frequency_cm-1": 98, "symmetry": "B1g", "allowed_in": "Raman", "gruneisen_parameter": 0.7, "slope_cm-1_per_GPa": 2.9, "kinetic_energy_and_motion": "Te 100%"}, {"frequency_cm-1": 104, "symmetry": "B2u", "allowed_in": "infrared", "gruneisen_parameter": 0.9, "slope_cm-1_per_GPa": 4.2, "kinetic_energy_and_motion": "Te 100%"}, {"frequency_cm-1": 106, "symmetry": "B1u", "allowed_in": "infrared", "gruneisen_parameter": 0.8, "slope_cm-1_per_GPa": 4.1, "kinetic_energy_and_motion": "Te 99%; stretches Hf–Te"}, {"frequency_cm-1": 116, "symmetry": "Ag", "allowed_in": "Raman", "gruneisen_parameter": 0.6, "slope_cm-1_per_GPa": 3.1, "kinetic_energy_and_motion": "Te 94%"}, {"frequency_cm-1": 117, "symmetry": "B2u", "allowed_in": "infrared", "gruneisen_parameter": 0.7, "slope_cm-1_per_GPa": 3.6, "kinetic_energy_and_motion": "Te 95%"}, {"frequency_cm-1": 118, "symmetry": "B3g", "allowed_in": "Raman", "gruneisen_parameter": 0.2, "slope_cm-1_per_GPa": 1.3, "kinetic_energy_and_motion": "Te 98%"}, {"frequency_cm-1": 119, "symmetry": "Ag", "allowed_in": "Raman", "gruneisen_parameter": 0.3, "slope_cm-1_per_GPa": 1.9, "kinetic_energy_and_motion": "Te 96%"}, {"frequency_cm-1": 127, "symmetry": "B1g", "allowed_in": "Raman", "gruneisen_parameter": 0.5, "slope_cm-1_per_GPa": 3.0, "kinetic_energy_and_motion": "Te 95%; stretches Te–Te"}, {"frequency_cm-1": 138, "symmetry": "B3u", "allowed_in": "infrared", "gruneisen_parameter": 0.6, "slope_cm-1_per_GPa": 3.8, "kinetic_energy_and_motion": "Hf 69%, Te 31%; stretches Hf–Te"}, {"frequency_cm-1": 138, "symmetry": "B1g", "allowed_in": "Raman", "gruneisen_parameter": 0.6, "slope_cm-1_per_GPa": 3.9, "kinetic_energy_and_motion": "Hf 64%, Te 36%; stretches Hf–Te"}, {"frequency_cm-1": 142, "symmetry": "Ag", "allowed_in": "Raman", "gruneisen_parameter": 0.5, "slope_cm-1_per_GPa": 3.4, "kinetic_energy_and_motion": "Te 83%, Hf 17%; stretches Te–Te"}, {"frequency_cm-1": 159, "symmetry": "B3g", "allowed_in": "Raman", "gruneisen_parameter": 0.6, "slope_cm-1_per_GPa": 4.5, "kinetic_energy_and_motion": "Hf 53%, Te 47%; stretches Hf–Te"}, {"frequency_cm-1": 161, "symmetry": "B2u", "allowed_in": "infrared", "gruneisen_parameter": 0.3, "slope_cm-1_per_GPa": 2.6, "kinetic_energy_and_motion": "Te 51%, Hf 49%; stretches Hf–Te"}, {"frequency_cm-1": 163, "symmetry": "B1u", "allowed_in": "infrared", "gruneisen_parameter": 0.6, "slope_cm-1_per_GPa": 4.8, "kinetic_energy_and_motion": "Hf 66%, Te 34%; stretches Hf–Te"}, {"frequency_cm-1": 166, "symmetry": "Ag", "allowed_in": "Raman", "gruneisen_parameter": 0.3, "slope_cm-1_per_GPa": 2.4, "kinetic_energy_and_motion": "Te 72%, Hf 28%; stretches Te–Te and Hf–Te"}, {"frequency_cm-1": 172, "symmetry": "B3g", "allowed_in": "Raman", "gruneisen_parameter": 0.7, "slope_cm-1_per_GPa": 5.5, "kinetic_energy_and_motion": "Te 93%; stretches Te–Te"}, {"frequency_cm-1": 209, "symmetry": "Ag", "allowed_in": "Raman", "gruneisen_parameter": -0.05, "slope_cm-1_per_GPa": -0.5, "kinetic_energy_and_motion": "Te 83%, Hf 17%; stretches Hf–Te and Te–Te"}, {"frequency_cm-1": 210, "symmetry": "B2u", "allowed_in": "infrared", "gruneisen_parameter": -0.08, "slope_cm-1_per_GPa": -0.8, "kinetic_energy_and_motion": "Te 88%; stretches Te–Te and Hf–Te"}], "bulk_modulus_GPa": 22, "percent_change_of_axes_for_1_percent_of_volume": {"a": 0.15, "b": 0.64, "c": 0.21}}, "structure": {"cell": {"a": 3.997, "b": 14.731, "c": 13.71}, "sites": [["Hf", "4c", 0, 0.184, 0.25], ["Te", "4c", 0, 0.8335, 0.25], ["Te", "8f", 0, 0.2891, 0.0657], ["Te", "8f", 0, 0.4294, 0.6495]], "relaxed_in": "r²SCAN+rVV10", "starting_structure": "a measured one from the Crystallography Open Database"}, "ground_state": {"method": "r²SCAN+rVV10", "program": "dft", "energy_above_hull_meV_per_atom": 0, "magnetic_order": "none"}, "notes_on_the_results": {"notes": ["If it's really a metal, free electrons largely hide the infrared lines.", "In its harmonic spectrum, by frozen waves, a mode at Γ or on the zone's boundary is too soft, beside the calculation's noise, to be sure of its frequency or that it's real.", "The remaining notes are on the crystal's structure and ground state.", "The ground state's bands, in r²SCAN+rVV10, touch or overlap only slightly, and that functional can close a real gap.", "Spin–orbit coupling takes the ground state's density of states at the Fermi level from 0.04 to 0.01 per eV per atom."]}, "run_times": {"this_property": ["r²SCAN+rVV10 relaxation in a fixed cell, 6 runs (12 atoms, 240 k-points): from 17 s (1 step) to 47 s (5 steps) on 16 vCPUs (AMD EPYC), summing to 3.5 min.", "r²SCAN+rVV10 finite-difference Γ-point phonons with their ground state, 3 runs (12 atoms, 240 k-points): 14 to 18 min each on 16 vCPUs (AMD EPYC), summing to 49 min.", "Together these used 14 vCPU-hours."]}}